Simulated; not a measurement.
{"formula": "NaZnAsO4", "space_group": "P6_3", "property": "electric field gradients and quadrupole couplings", "method": {"name": "r²SCAN", "program": "dft", "known_error": "In our tests on 74 crystals, 83 quadrupole couplings of various elements lay typically 10% from the measured ones, and within 25% four times in five, though small ones can be far off."}, "notes": ["The gradients are for atoms at rest. Vzz is the tensor's principal value of largest size. A coupling is the size of eQVzz/h, for the isotope's tabulated quadrupole moment Q (Stone, IAEA, INDC(NDS)-0833, 2021). A site's number counts its element's sites in the structure's order.", "The remaining notes are on the crystal's structure and ground state.", "The gap in r²SCAN is typically 20 to 30% too narrow, by our tests."], "caution": "The crystal's structure or ground state is in some doubt; see the notes after the results.", "values": {"sites": {"Na1": {"Vzz_1e21_V_per_m2": -0.8, "asymmetry": 0.0, "isotope": "23Na", "quadrupole_coupling_size_MHz": 2.0, "highest_NQR_line_MHz": 1.0}, "Na2": {"Vzz_1e21_V_per_m2": -0.47, "asymmetry": 0.0, "isotope": "23Na", "quadrupole_coupling_size_MHz": 1.17, "highest_NQR_line_MHz": 0.585}, "Na3": {"Vzz_1e21_V_per_m2": 0.72, "asymmetry": 0.0, "isotope": "23Na", "quadrupole_coupling_size_MHz": 1.8, "highest_NQR_line_MHz": 0.901}, "Zn": {"Vzz_1e21_V_per_m2": 2.24, "asymmetry": 0.46, "isotope": "67Zn", "quadrupole_coupling_size_MHz": 6.61, "highest_NQR_line_MHz": 1.91}, "As": {"Vzz_1e21_V_per_m2": -1.26, "asymmetry": 0.77, "Vzz_axis": "at 41° to its shortest bond (to O)", "isotope": "75As", "quadrupole_coupling_size_MHz": 9.45, "highest_NQR_line_MHz": 5.17}, "O1": {"Vzz_1e21_V_per_m2": 12.3, "asymmetry": 0.42, "isotope": "17O", "quadrupole_coupling_size_MHz": 7.64, "highest_NQR_line_MHz": 2.22}, "O2": {"Vzz_1e21_V_per_m2": 12.9, "asymmetry": 0.33, "isotope": "17O", "quadrupole_coupling_size_MHz": 7.96, "highest_NQR_line_MHz": 2.34}, "O3": {"Vzz_1e21_V_per_m2": 12.3, "asymmetry": 0.3, "isotope": "17O", "quadrupole_coupling_size_MHz": 7.59, "highest_NQR_line_MHz": 2.24}, "O4": {"Vzz_1e21_V_per_m2": 12.1, "asymmetry": 0.6, "isotope": "17O", "quadrupole_coupling_size_MHz": 7.51, "highest_NQR_line_MHz": 2.12}}}, "structure": {"cell": {"a": 8.976, "c": 8.203}, "sites": [["Na", "2a", 0, 0, 0], ["Na", "2b", "1/3", "2/3", 0.0115], ["Na", "2b", "1/3", "2/3", 0.4269], ["Zn", "6c", 0.0154, 0.3392, 0.3057], ["As", "6c", 0.028, 0.3417, 0.6991], ["O", "6c", 0.0996, 0.5703, 0.2212], ["O", "6c", 0.0969, 0.8749, 0.2058], ["O", "6c", 0.1317, 0.3957, 0.5186], ["O", "6c", 0.1836, 0.412, 0.8439]], "relaxed_in": "r²SCAN", "starting_structure": "a calculated one from the Materials Project"}, "ground_state": {"method": "r²SCAN", "program": "dft", "energy_above_hull_meV_per_atom": 0, "magnetic_order": "none"}, "notes_on_the_results": {"notes": ["By Löwdin's projections, As's p orbital along the axis of Vzz holds 0.67 electrons, and the two across it 0.67 each on average. These counts move charge from anions to cations, so they compare only between sites with like neighbours, and to about 0.03 electron. In our tests an imbalance of under 0.2 electron followed the gradient poorly.", "The remaining notes are on the crystal's structure and ground state.", "The crystal's relaxation moved far from the starting structure."]}, "run_times": {"this_property": ["r²SCAN single point with electric field gradients (42 atoms, 5×5×5 k-mesh): 19 s on 16 vCPUs (AMD EPYC).", "r²SCAN single point (42 atoms, 5×5×5 k-mesh): 33 s on 16 vCPUs (AMD EPYC).", "Together these used 14 vCPU-minutes."]}}